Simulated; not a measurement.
{"formula": "ScPdCuSn", "space_group": "F-43m", "property": "band gap", "method": {"name": "HSE06, without phonons or spin–orbit coupling", "program": "dft", "known_error": "In our tests HSE06 closed several narrow gaps, of up to 0.3 eV, and an optical one of 0.75 eV. A zero can also be false where the real crystal has a lower symmetry."}, "values": {"band_gap_eV": 0.0, "band_gap_with_spin_orbit_eV": null}, "structure": {"cell": {"a": 6.465}, "sites": [["Sc", "4a", 0, 0, 0], ["Pd", "4c", 0.25, 0.25, 0.25], ["Cu", "4d", 0.75, 0.75, 0.75], ["Sn", "4b", 0.5, 0.5, 0.5]], "relaxed_in": "r²SCAN", "starting_structure": "a calculated one from the Open Quantum Materials Database"}, "ground_state": {"method": "r²SCAN", "program": "dft", "energy_above_hull_meV_per_atom": 46, "band_gap_eV": 0.0, "band_gap_with_spin_orbit_eV": 0.0, "magnetic_order": "none"}, "notes_on_the_results": {"notes": ["HSE06 with spin–orbit coupling wasn't run, since so plain a metal would have no gap with it either."]}, "run_times": {"this_property": ["HSE06 single point with band energies (4 atoms, 6×6×6 k-mesh, bands at 3 k-points): 29 s on 16 vCPUs (AMD EPYC)."]}}